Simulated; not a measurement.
{"film": "amorphous SiOCN with 11% H", "gas": "H₂O", "method": "Plane-wave PAW DFT in VASP 6.6.1, at Γ, in fixed periodic cells with one neutral molecule or atom of the gas. The learned potential PET-MAD-S 1.6, with D3, proposed the sites and paths, and chose the optimiser's steps. Any structure here was then relaxed on r²SCAN+rVV10's own forces, with a cutoff of 400 eV and VASP's standard PAW datasets for most non-metals. Those settings also gave the vibrations, and leave multiple bonds such as N₂'s about 1% too long. Energies are single points at those structures, with more accurate datasets and a cutoff of 600 eV, in r²SCAN+rVV10, rev-vdW-DF2, PBE0-D3(BJ) and r²SCAN. The last lacks long-range dispersion, and any of them may prefer another site or path than the first's. Spin is assumed to be absent. Energies have no zero-point or thermal term, unless they say so.", "cells": "The film is modelled by 5 periodic cells, with no surface, which were chosen from 12 for a low energy and a wide gap. Each was built from chosen groups, with no dangling bond, by Wooten, Winer and Weaire's bond switching on our own rough springs, at a chosen 2.25 g/cm³, so its chemistry is assumed, and a deposited film has more defects. The learned potential PET-MAD-S 1.6 then relaxed each, with or without a brief anneal, and kept whichever of 40 or more local disturbances lowered it, and r²SCAN+rVV10 relaxed it to zero stress. This case tried 5 of them, with their atoms relaxed again in VASP.", "check_against_measurements": "This case has no verdict of its own. r²SCAN+rVV10's medians, with zero-point energy, were compared with measurements by marks that were set beforehand. Plain, melt-quenched amorphous SiO₂ passes, against silica glass. For He, Ne, H₂, O₂, Ar and N₂ the barriers to diffusion are off by 0.11 eV (14%) on average, and the permeabilities, at 200 to 1,000 °C, by a factor of 5. With Kr too, the permeabilities' activation energies are off by 0.16 eV (19%). Ar's barriers are too high, and O₂'s and N₂'s too low. SiO₂ of ordinary density that was built by bond switching is too open: its permeabilities are about 30 times too high, and their activation energies just miss their mark of 25%. A looser set of four barriers to diffusion, whose real films may differ from these cells, is off by 44%, and misses its mark of 35%. He's in amorphous ZrSiO₄ is within 1%, and water's is too low by under 10% in SiO₂ and by about a quarter in porous SiCOH, but H₂'s in hydrogenated carbon is six times too high. Against membranes that probably have pores or defects, with no mark, the activation energies of He and H₂ in SiC:H are six to eight times too high, and in the most methylated SiCOH, He's is about 20% too high and CO₂'s a third of the measured one. So a deposited film may pass a gas far more easily than these cells do.", "known_errors": "These are of the barrier to permeation in r²SCAN+rVV10, with percentages of the values' mean size. A case's cells scatter by 0.42 eV (37%) on average, as a standard deviation, so a median of five is itself rough. In cells of 22 films, nearly all of light elements, eight k-points or single points in a second code (our DFT code) each moved it by under 0.01 eV (under 1%) on average. Relaxing at the final settings moved it by 0.02 eV (1%), mostly through one cell that fell by a fifth. In the learned potential, eight copies of the cell with one molecule lowered it by 0.04 eV (3%) on average, and by up to 0.12 eV, in the 20 that converged. A harder search from another seed gave the same value, to 0.03 eV, in 24 of 28 cells, a lower one in two, a higher one in one, and no path in one. ", "film_alone": {"atoms_in_a_cell": {"Si": 40, "O": 40, "N": 18, "C": 10, "H": 14}, "density_g_per_cm3": 2.34, "median_gap_at_Γ_eV": {"r²SCAN+rVV10": 4.68, "rev-vdW-DF2": 4.05, "PBE0-D3(BJ)": 6.46, "r²SCAN": 4.78}}, "definitions": "A cell's path is the lowest that was found on which the gas can go on without end, in any one direction, through the periodic film. A window is a narrow place between two voids, and a top is a maximum of the energy along a path. The barrier to permeation is the highest top's energy minus the free gas's, and is negative where the whole path lies below that. The barrier to diffusion is that top's energy minus the cell's lowest site's, for a gas that has come to equilibrium among the sites. The gas has to stay whole, with no new covalent bond, though it may bind to a metal's ion, and H₂O, NH₃, HF and H₂ to any cation. Nothing here includes pinholes, cracks, grain boundaries, pores wider than a cell or transport after a reaction, any of which can carry far more in a real film. The potential searched the windows, dropping any hop in which the gas reacts, and it alone shows that a path joins up. DFT converged those of its tops that could be the highest, and their rivals, and then relaxed to both sides of the highest. A ring is a loop of the film's bonds at that top. The gas is followed in straight lines from the top to the minima on both sides, and may cross the smallest ring well before or after the top, which counts only if that ring is still whole. A larger ring is also named if one was found around the gas at the top. A top's lowest vibration is taken for the one along the path, and is left out. The gas's vibrations are harmonic, with the film held. One whose force constant is negative or under 0.05 eV/Å² is listed as soft, and is raised to that wherever it's used. The film's strain energy is that of its atoms as they stand, with the gas taken away, minus the relaxed film's. Two of the film's atoms count as bonded up to 0.33 Å beyond their covalent radii's sum, but not a metal to a metal, Si or Ge, nor two cations that only share an edge. A bond is listed as broken or made only if their distance also changes by more than 0.5 Å.", "cells_with_a_value": 5, "doubts": ["Some of these results are doubtful; see the notes after them."], "median_barrier_to_permeation_eV": {"r²SCAN+rVV10": 0.03, "rev-vdW-DF2": 0.19, "PBE0-D3(BJ)": 0.1, "r²SCAN": 0.25}, "methods_with_dispersion_agree_on_that": {"on_the_sign": true, "spread_eV": 0.16}, "median_barrier_to_diffusion_eV": {"r²SCAN+rVV10": 0.83, "rev-vdW-DF2": 0.92, "PBE0-D3(BJ)": 0.84, "r²SCAN": 0.85}, "r²SCAN+rVV10's_medians_with_the_gas's_zero-point_energy_eV": {"permeation": 0.11, "diffusion": 0.82}, "rough_permeability": {"about": "By transition-state theory at each cell's highest top alone: (kT/h) × (q_top/q_gas) × exp(−E/kT) × L²/(3V) ÷ RT. E is the barrier to permeation with no zero-point energy, L the path's repeat and V the cell's volume. q_top is the partition function of the gas's vibrations there, less the lowest, and q_gas the free ideal gas's in a unit volume, both from the bottoms of their wells. Every method takes r²SCAN+rVV10's vibrations. For a dilute gas, the flux through a film is this times the difference in pressure, divided by the thickness. It leaves out other paths and tops, tunnelling, the film's own motion and any change in the film on heating. It's therefore uncertain by a power of ten at best, and by many where the barrier is high, the film is cold or the cells differ. At 25 °C the median cell's lowest site would be half full at about 1e1 Pa, above which the gas isn't dilute and this may not hold.", "median_log10_of_mol_per_m_s_Pa": {"25 °C": {"r²SCAN+rVV10": -16.8, "rev-vdW-DF2": -19.6, "PBE0-D3(BJ)": -18.0, "r²SCAN": -20.6}, "200 °C": {"r²SCAN+rVV10": -16.2, "rev-vdW-DF2": -17.9, "PBE0-D3(BJ)": -16.9, "r²SCAN": -18.5}, "400 °C": {"r²SCAN+rVV10": -15.8, "rev-vdW-DF2": -17.0, "PBE0-D3(BJ)": -16.3, "r²SCAN": -17.4}}, "r²SCAN+rVV10's_in_each_cell": {"25 °C": [-13.9, -18.5, -16.8, -7.3, -28.4], "200 °C": [-14.5, -17.4, -16.2, -9.8, -24.0], "400 °C": [-14.7, -16.8, -15.8, -11.0, -21.8]}}, "by_cell": {"cell 1": {"search": "The potential tried 71 windows and relaxed 12 hops among 33 sites, in 15,130 force calls. The path repeats after 11.7 Å. DFT was run at 2 of its 9 tops, and at 1 of rival paths.", "highest_top": {"energy_above_the_free_gas_eV": {"r²SCAN+rVV10": -0.17, "rev-vdW-DF2": -0.08, "PBE0-D3(BJ)": -0.13, "r²SCAN": 0.02}, "r²SCAN+rVV10": {"zero-point_energy_above_the_free_gas's_eV": 0.1, "gas's_wavenumbers_per_cm": [210, 250, 380, 500, 530, 1610, 3670, 3760], "gas's_bonds_Å": [0.968, 0.97], "nearest_contacts_Å": "H···O 1.72, H···O 1.88, O···H 2.09, H···Si 2.59, H···O 2.75, H···Si 2.81", "gas's_Bader_charge": -0.03, "from_its_centre_to_the_untouched_film's_nearest_atom_Å": 2.09, "film's_largest_move_Å": "H 0.12", "film's_strain_energy_eV": 0.08, "film's_bonds_changed": "none", "gas's_atoms_from_its_centre_Å": "O -0.06 0.00 -0.02; H 0.34 -0.41 0.77; H 0.66 0.41 -0.51", "film's_atoms_within_4_Å_of_that_centre": "H -1.33 -0.98 -1.36; O 0.80 -1.15 2.25; O 1.33 1.97 -1.32; O -1.23 2.53 -0.87; C -1.32 -2.02 -1.71; H -0.28 -2.22 -2.00; Si 0.30 2.98 -0.51; N 0.83 2.80 1.11; O -0.54 -3.01 1.00; Si -1.67 -3.02 -0.17; Si 0.11 -2.66 2.43; H 0.92 0.05 -3.52; H -1.39 1.77 2.91; H 0.23 3.30 1.78; Si 2.05 -0.53 3.11; O -2.94 -2.33 0.66; Si 2.34 2.47 1.89; Si 2.36 1.82 -2.62; N 2.82 0.95 2.66"}}, "barrier_to_diffusion_eV": {"r²SCAN+rVV10": 0.53, "rev-vdW-DF2": 0.59, "PBE0-D3(BJ)": 0.52, "r²SCAN": 0.53}, "the_step_across_that_top_in_r²SCAN+rVV10": {"gas's_move_Å": 4.0, "film's_largest_move_Å": 0.1, "smallest_ring_found_that_the_gas_passes_through": "Si₈CN₂O₅", "top_above_the_minima_on_its_two_sides,_at_the_relaxations'_settings_eV": [0.51, 0.27]}}, "cell 2": {"search": "The potential tried 72 windows and relaxed 32 hops among 51 sites, in 28,500 force calls. The path repeats after 11.4 Å. DFT was run at 1 of its 12 tops, and at 2 of rival paths.", "highest_top": {"energy_above_the_free_gas_eV": {"r²SCAN+rVV10": 0.1, "rev-vdW-DF2": 0.27, "PBE0-D3(BJ)": 0.17, "r²SCAN": 0.31}, "r²SCAN+rVV10": {"it_is": "a converged saddle", "zero-point_energy_above_the_free_gas's_eV": 0.1, "gas's_wavenumbers_per_cm": [160, 340, 370, 440, 730, 1560, 3570, 3820], "gas's_bonds_Å": [0.966, 0.972], "nearest_contacts_Å": "H···O 1.59, H···O 2.20, H···H 2.41, O···H 2.41, O···H 2.46, H···Si 2.58", "gas's_Bader_charge": -0.03, "from_its_centre_to_the_untouched_film's_nearest_atom_Å": 2.29, "film's_largest_move_Å": "O 0.17", "film's_strain_energy_eV": 0.23, "film's_bonds_changed": "none", "gas's_atoms_from_its_centre_Å": "O 0.02 0.01 0.06; H 0.14 0.63 -0.68; H -0.38 -0.80 -0.28", "film's_atoms_within_4_Å_of_that_centre": "O -0.72 -1.55 1.77; H 1.43 -0.57 1.93; H -1.81 1.47 0.81; O 0.79 1.50 -1.83; H -2.73 0.04 0.43; H 2.46 0.58 1.18; Si -1.49 -0.27 2.44; C -2.49 0.73 1.25; H -1.92 1.69 -1.33; O 2.13 -2.07 -0.58; C 2.49 -0.32 1.80; Si 2.10 0.63 -2.35; O 3.09 0.52 -1.03; O -0.35 0.54 3.31; Si 1.52 -2.46 -2.04; N -0.15 -3.07 -1.79; Si 3.13 -1.67 0.68; Si -0.25 2.29 -2.85; C -1.81 2.64 -1.87; Si -0.58 -3.12 2.04; C 1.53 -0.91 -3.36; H 2.31 3.07 0.00; H -1.68 3.43 -1.11"}}, "barrier_to_diffusion_eV": {"r²SCAN+rVV10": 0.84, "rev-vdW-DF2": 0.97, "PBE0-D3(BJ)": 0.91, "r²SCAN": 0.88}, "the_step_across_that_top_in_r²SCAN+rVV10": {"gas's_move_Å": 4.1, "film's_largest_move_Å": 0.2, "smallest_ring_found_that_the_gas_passes_through": "Si₉C₃N₃O₃", "larger_ring_found_around_the_gas_at_the_top": "Si₁₀C₃N₂O₅", "top_above_the_minima_on_its_two_sides,_at_the_relaxations'_settings_eV": [0.41, 0.61]}}, "cell 3": {"search": "The potential tried 71 windows and relaxed 22 hops among 42 sites, in 19,560 force calls. The path repeats after 11.6 Å. DFT was run at 4 of its 9 tops, and at 1 of rival paths.", "highest_top": {"energy_above_the_free_gas_eV": {"r²SCAN+rVV10": 0.03, "rev-vdW-DF2": 0.19, "PBE0-D3(BJ)": 0.1, "r²SCAN": 0.25}, "r²SCAN+rVV10": {"it_is": "a converged saddle", "zero-point_energy_above_the_free_gas's_eV": 0.08, "gas's_wavenumbers_per_cm": [140, 270, 280, 350, 440, 1610, 3730, 3830], "gas's_bonds_Å": [0.967, 0.969], "nearest_contacts_Å": "O···H 2.26, H···O 2.33, H···O 2.36, H···H 2.61, H···N 2.66, H···Si 2.72", "gas's_Bader_charge": 0.0, "from_its_centre_to_the_untouched_film's_nearest_atom_Å": 2.24, "film's_largest_move_Å": "H 0.71", "film's_strain_energy_eV": 0.24, "film's_bonds_changed": "none", "gas's_atoms_from_its_centre_Å": "O -0.03 0.05 0.04; H -0.08 -0.09 -0.92; H 0.53 -0.67 0.35", "film's_atoms_within_4_Å_of_that_centre": "H 0.65 1.35 1.75; O 2.49 0.02 -0.70; N -2.66 -0.85 0.17; N -2.08 1.67 -0.98; Si -2.77 0.13 -1.22; C 1.68 1.66 1.93; Si 2.74 1.38 0.27; O -2.22 1.37 1.66; O -1.86 -0.40 -2.44; O -1.17 -2.76 -0.77; Si -1.85 2.45 0.49; O -1.13 -2.25 1.95; Si -2.05 -2.39 0.55; H 0.67 1.22 -3.05; H 2.12 0.83 2.51; Si 2.61 -1.11 -1.91; Si -3.16 0.06 1.49; O -0.62 3.33 1.08; O 1.48 -0.89 -3.14; H -2.16 2.28 -1.79; O 2.13 -2.58 -1.40"}}, "barrier_to_diffusion_eV": {"r²SCAN+rVV10": 0.83, "rev-vdW-DF2": 0.92, "PBE0-D3(BJ)": 0.84, "r²SCAN": 0.85}, "the_step_across_that_top_in_r²SCAN+rVV10": {"gas's_move_Å": 4.8, "film's_largest_move_Å": 1.9, "smallest_ring_found_that_the_gas_passes_through": "Si₈C₂NO₅", "larger_ring_found_around_the_gas_at_the_top": "Si₉C₂N₂O₅", "top_above_the_minima_on_its_two_sides,_at_the_relaxations'_settings_eV": [0.64, 0.22]}}, "cell 4": {"search": "The potential tried 75 windows and relaxed 55 hops among 44 sites, in 33,532 force calls. The path repeats after 11.5 Å. DFT was run at 9 of its 11 tops, and at 7 of rival paths. It found a dip beside the highest, and so searched on beyond that.", "highest_top": {"energy_above_the_free_gas_eV": {"r²SCAN+rVV10": -0.46, "rev-vdW-DF2": -0.45, "PBE0-D3(BJ)": -0.45, "r²SCAN": -0.32}, "r²SCAN+rVV10": {"it_is": "the highest of a few structures that were relaxed across the path, as no saddle converged near the proposed one", "zero-point_energy_above_the_free_gas's_eV": 0.06, "gas's_wavenumbers_per_cm": ["soft", 100, 260, 320, 380, 1630, 3710, 3810], "gas's_bonds_Å": [0.969, 0.97], "nearest_contacts_Å": "H···O 2.18, H···H 2.67, H···N 2.67, H···Si 2.96, O···H 3.15, H···Si 3.15", "gas's_Bader_charge": -0.02, "from_its_centre_to_the_untouched_film's_nearest_atom_Å": 3.09, "film's_largest_move_Å": "H 0.06", "film's_strain_energy_eV": 0.02, "film's_bonds_changed": "none", "gas's_atoms_from_its_centre_Å": "O -0.05 0.02 -0.04; H 0.27 -0.89 0.03; H 0.52 0.52 0.57", "film's_atoms_within_4_Å_of_that_centre": "O 1.47 -2.64 0.50; H -0.16 1.04 -3.02; H -0.32 1.23 2.99; N 0.68 1.42 3.08; H 1.83 -0.60 -2.97; Si 2.35 -2.05 1.78; N 3.34 -0.72 1.32; N 1.42 -1.51 3.11; H -3.05 -1.48 -1.76; H -3.78 -0.61 -0.39; O 3.24 -1.85 -1.13; Si 2.29 -3.15 -0.86"}}, "barrier_to_diffusion_eV": {"r²SCAN+rVV10": 0.34, "rev-vdW-DF2": 0.28, "PBE0-D3(BJ)": 0.32, "r²SCAN": 0.3}, "the_step_across_that_top_in_r²SCAN+rVV10": {"gas's_move_Å": 1.6, "film's_largest_move_Å": 0.2, "smallest_ring_found_that_the_gas_passes_through": "our search found none, but can miss a large one", "top_above_the_minima_on_its_two_sides,_at_the_relaxations'_settings_eV": [0.1, 0.0]}}, "cell 5": {"search": "The potential tried 72 windows and relaxed 15 hops among 54 sites, in 18,071 force calls. The path repeats after 11.4 Å. DFT was run at 1 of its 4 tops, and at 0 of rival paths.", "highest_top": {"energy_above_the_free_gas_eV": {"r²SCAN+rVV10": 0.62, "rev-vdW-DF2": 0.71, "PBE0-D3(BJ)": 0.73, "r²SCAN": 0.85}, "r²SCAN+rVV10": {"it_is": "a converged saddle", "zero-point_energy_above_the_free_gas's_eV": 0.14, "gas's_wavenumbers_per_cm": [440, 610, 620, 860, 1050, 1660, 2870, 3490], "gas's_bonds_Å": [0.98, 1.009], "nearest_contacts_Å": "H···O 1.40, O···Si 1.79, H···O 1.85, H···O 2.20, O···O 2.29, H···Si 2.43", "gas's_Bader_charge": -0.05, "from_its_centre_to_the_untouched_film's_nearest_atom_Å": 1.33, "film's_largest_move_Å": "H 1.69", "film's_strain_energy_eV": 2.47, "film's_bonds_changed": "none", "gas's_atoms_from_its_centre_Å": "O 0.04 0.05 -0.01; H 0.28 -0.91 0.19; H -0.93 0.20 -0.04", "film's_atoms_within_4_Å_of_that_centre": "Si 1.32 1.29 0.12; O 0.02 2.33 -0.15; O 2.22 -0.05 0.79; O 0.46 -2.30 0.35; O -2.48 1.16 -0.32; O -1.97 -1.67 1.15; O 2.06 1.44 -1.36; Si -1.52 2.50 -0.56; Si -0.95 -2.91 0.93; O 2.00 2.22 1.35; N 2.77 -1.76 -1.10; Si 1.82 -2.95 -0.35; Si 3.47 -0.66 0.04; O -1.16 2.35 2.98"}}, "barrier_to_diffusion_eV": {"r²SCAN+rVV10": 1.26, "rev-vdW-DF2": 1.31, "PBE0-D3(BJ)": 1.34, "r²SCAN": 1.32}, "the_step_across_that_top_in_r²SCAN+rVV10": {"gas's_move_Å": 6.5, "film's_largest_move_Å": 0.5, "smallest_ring_found_that_the_gas_passes_through": "Si₇N₂O₅", "top_above_the_minima_on_its_two_sides,_at_the_relaxations'_settings_eV": [1.06, 1.18]}}}, "notes_on_the_results": {"doubts": ["The gas broke up or bonded to the film in 18 of the learned potential's 832 relaxations to a site. Those runs are left out. Many starts force it into tight places, so that share isn't a likelihood. Such a reaction could hold it more tightly, or carry it through in another form. A path also has to go round any hop in which it reacts, which can make the barrier far higher."]}, "run_times": ["r²SCAN+rVV10 relaxation and vibrations of the free gas, in VASP (3 atoms): 507 s on 16 vCPUs (Intel Xeon).", "single points in r²SCAN+rVV10, then rev-vdW-DF2, then r²SCAN, then PBE0-D3(BJ), in VASP, 16 runs (3 to 125 atoms): 158 to 1,813 s each on 16 vCPUs (AMD EPYC, Intel Xeon).", "r²SCAN+rVV10 relaxation of the film alone, in VASP, 6 runs (122 atoms): 182 to 600 s each on 16 vCPUs (AMD EPYC, Intel Xeon).", "the search for sites and paths with the learned potential PET-MAD-S 1.6, 5 runs (125 atoms): 2,113 to 5,277 s each on 16 vCPUs (AMD EPYC, Intel Xeon).", "r²SCAN+rVV10 relaxation of the gas at a site, in VASP, 20 runs (125 atoms): 195 to 577 s each on 16 vCPUs (AMD EPYC, Intel Xeon).", "r²SCAN+rVV10 search for the saddle at a top, in VASP, 29 runs (125 atoms): 377 to 2,344 s each on 16 vCPUs (AMD EPYC, Intel Xeon).", "r²SCAN+rVV10 relaxations from both sides of the highest top, in VASP, 5 runs (125 atoms): 1,185 to 4,197 s each on 16 vCPUs (AMD EPYC, Intel Xeon).", "single points in r²SCAN+rVV10, in VASP, 10 runs (122 atoms): 231 to 418 s each on 16 vCPUs (AMD EPYC, Intel Xeon).", "r²SCAN+rVV10 vibrations of the gas in the held film, in VASP, 10 runs (125 atoms): 899 to 1,712 s each on 16 vCPUs (AMD EPYC, Intel Xeon)."]}